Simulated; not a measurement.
{"formula": "C20H15N3O", "space_group": "P-1", "property": "spin–orbit splittings at the band edges", "method": {"name": "r²SCAN with spin–orbit coupling", "program": "dft", "known_error": "In our tests on 11 semiconductors with no atom heavier than tellurium, r²SCAN's split-off energies were typically 5% under the measured ones (in Carrier and Wei, arXiv:cond-mat/0403409), while its gaps are usually too narrow, and its spin splittings have had only one test against measurement (Sakano et al., arXiv:1205.3005)."}, "notes": ["The bands, and so the gap, were made self-consistent with spin–orbit coupling, with no atom moved.", "The crystal has an inversion, which with time reversal keeps every level twofold, so no band's spins are split.", "Coordinates of k are in the reciprocal axes of the conventional cell.", "The remaining notes are on the crystal's structure and ground state.", "In a crystal of molecules, the gap in r²SCAN+rVV10 was typically 35 to 45% narrower than by G₀W₀ in our tests."], "structure": {"cell": {"a": 8.844, "b": 9.656, "c": 10.077, "alpha": 86.02, "beta": 69.8, "gamma": 68.4}, "sites": [["C", "2i", 0.0162, 0.0839, 0.2854], ["C", "2i", 0.063, 0.7131, 0.8682], ["C", "2i", 0.0742, 0.8481, 0.8113], ["C", "2i", 0.1107, 0.5322, 0.3347], ["C", "2i", 0.109, 0.2977, 0.2557], ["C", "2i", 0.143, 0.6511, 0.9684], ["C", "2i", 0.1666, 0.9182, 0.8515], ["C", "2i", 0.1905, 0.6161, 0.3707], ["C", "2i", 0.1999, 0.3796, 0.2965], ["C", "2i", 0.2317, 0.7222, 0.0085], ["C", "2i", 0.2443, 0.8551, 0.9495], ["C", "2i", 0.3134, 0.2612, 0.7821], ["C", "2i", 0.3613, 0.5497, 0.3658], ["C", "2i", 0.3658, 0.9726, 0.3338], ["C", "2i", 0.3718, 0.3138, 0.2907], ["C", "2i", 0.3879, 0.2266, 0.6364], ["C", "2i", 0.4011, 0.178, 0.8691], ["C", "2i", 0.4411, 0.9396, 0.1876], ["C", "2i", 0.4521, 0.3991, 0.3238], ["C", "2i", 0.4521, 0.8873, 0.4221], ["H", "2i", 0.0216, 0.4163, 0.6632], ["H", "2i", 0.1219, 0.7346, 0.398], ["H", "2i", 0.1314, 0.5487, 0.014], ["H", "2i", 0.172, 0.0226, 0.8071], ["H", "2i", 0.134, 0.0737, 0.4905], ["H", "2i", 0.1901, 0.3523, 0.8265], ["H", "2i", 0.2927, 0.6749, 0.0864], ["H", "2i", 0.3158, 0.9085, 0.9811], ["H", "2i", 0.3223, 0.29, 0.5662], ["H", "2i", 0.3466, 0.2057, 0.9825], ["H", "2i", 0.3757, 1.0055, 0.1184], ["H", "2i", 0.4241, 0.6159, 0.392], ["H", "2i", 0.3946, 0.9128, 0.5358], ["H", "2i", 0.4446, 0.1969, 0.2578], ["H", "2i", 0.4138, 0.6529, 0.6828], ["O", "2i", 0.0148, 0.9685, 0.3442], ["N", "2i", 0.0241, 0.3595, 0.1712], ["N", "2i", 0.1145, 0.1596, 0.3086], ["N", "2i", 0.2114, 0.0954, 0.396]], "relaxed_in": "r²SCAN+rVV10", "starting_structure": "a measured one from the Crystallography Open Database"}, "values": {"r²SCAN_gap_without_the_coupling_eV": 2.98, "r²SCAN_gap_with_the_coupling_eV": 2.98, "valence_top_at": "near k = (0.25, 0.58, 0.08)", "conduction_bottom_at": "zone-boundary point k = (0.5, 0, 0)", "valence_spin_splitting_meV": 0, "valence_spin_splitting_coefficient_α_eV_Å": 0, "conduction_spin_splitting_meV": 0, "conduction_spin_splitting_coefficient_α_eV_Å": 0}, "ground_state": {"method": "r²SCAN+rVV10", "program": "dft", "energy_above_hull_meV_per_atom": 212, "magnetic_order": "none"}, "notes_on_the_results": {"notes": ["Without the coupling, neither edge is a threefold level that lies clear of the other bands, so no split-off energy is given.", "The remaining notes are on the crystal's structure and ground state.", "Its volume ends 7% smaller than in the measured structure from which it began. The calculation leaves out thermal and zero-point expansion."]}, "run_times": {"this_property": ["r²SCAN single point, 2 runs (78 atoms): 13 s (18 k-points) and 46 s (60 k-points) on 16 vCPUs (Intel Xeon).", "r²SCAN single point with band energies, 3 runs (78 atoms, 18 k-points): from 25 s (bands at 52 k-points) to 35 s (bands at 70 k-points) on 16 vCPUs (Intel Xeon), summing to 89 s.", "r²SCAN+SOC single point with band energies (78 atoms, 18 k-points, with a search for the band edges over many further k-points): 2.1 min on 16 vCPUs (Intel Xeon).", "Together these used 74 vCPU-minutes."]}}